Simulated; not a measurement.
{"formula": "ZnIn2SnAs4", "space_group": "I-42m", "property": "lattice thermal conductivity", "of": {"temperature_K": 300}, "method": {"name": "the phonons' Boltzmann equation with three-phonon, four-phonon and isotope scattering, and wave-like tunnelling between branches, on forces from r²SCAN+rVV10", "program": "The DFT code, phono3py 4.13 and FourPhonon 1.3, with our own scripts for the force constants", "known_error": "In our test of r²SCAN near 300 K on 44 crystals that are bonded in three dimensions, it lay typically 13% above single crystals' measured values and 50% above polycrystals', and one in ten was off by a factor of 2."}, "notes": ["The crystal is taken as perfectly ordered, and any mixing of its elements on one kind of site, as in a solid solution, would usually lower the conductivity, and greatly if their masses differ widely.", "The conductivity is a mean over directions, for the perfect lattice as it is at 0 K, whether or not that survives to this temperature.", "The force constants were fitted to the forces in 140 randomly displaced supercells, without the long-range forces of Born charges, for which the crystal's gap in r²SCAN+rVV10 is too narrow.", "The strongest bonds set the cubic forces' share, which says little of a loosely held atom.", "The carriers' medians are weighted by the heat that each mode carries, and that of the free path needn't be the product of the other two. These medians follow whichever modes still carry the heat, so more scattering can raise them.", "Branches are counted from the lowest at each wavevector.", "The phonons' mesh has 1,210 wavevectors, and a listed mode's share of the heat is that of all its equivalent wavevectors together. The modes nearest Γ also stand for the longer waves that the mesh misses, so their shares, and those of the lowest frequencies, depend on the mesh. The four-phonon rates are sampled at random, so the lifetime and share of a mode that is scattered mostly that way can be far off.", "Tunnelling between branches is in the conductivity, and is left out of the shares of the heat and of the medians.", "The grains' walls are taken to scatter every phonon. The values by axis within one grain have the bulk crystal's tunnelling.", "Wavevectors q are in the reciprocal axes of the conventional cell.", "The values leave out spin–orbit coupling.", "The remaining notes are on the crystal's structure and ground state.", "The ground state's two gaps alone don't show whether spin–orbit coupling has inverted the bands.", "With spin–orbit coupling a gap in r²SCAN+rVV10 is usually too narrow, unless the bands are inverted, so it needn't be nearer the real one than the gap without."], "caution": "The crystal's structure or ground state is in some doubt; see the notes after the results.", "structure": {"cell": {"a": 5.955, "c": 11.964}, "sites": [["Zn", "2a", 0, 0, 0], ["In", "4d", 0, 0.5, 0.25], ["Sn", "2b", 0, 0, 0.5], ["As", "8i", 0.2389, 0.2389, 0.1193]], "relaxed_in": "r²SCAN+rVV10", "starting_structure": "a calculated one from the Materials Project"}, "values": {"conductivity_W_per_m_K": 17, "conductivity_by_axis_W_per_m_K": {"a": 17, "b": 17, "c": 17}, "isotopically_pure_conductivity_W_per_m_K": 17, "conductivity_in_100_nm_grains_W_per_m_K": 5.7, "conductivity_by_axis_within_one_100_nm_grain_W_per_m_K": {"a": 5.9, "b": 5.9, "c": 5.5}, "frequency_below_which_heat_is_carried_in_100_nm_grains_cm-1": {"50%": 51, "90%": 119}, "percent_of_heat_by_the_lowest_three_branches_in_100_nm_grains": 56, "lattice_thermal_diffusivity_mm2_per_s": 11, "isochoric_heat_capacity_MJ_per_m3_K": 1.48, "heat_carriers": {"median_free_path_nm": 320, "median_speed_km_per_s": 2.3, "median_lifetime_ps": 130, "percent_of_heat_capacity_that_carries_half_the_heat": 0.88}, "frequency_below_which_heat_is_carried_cm-1": {"50%": 36, "90%": 83}, "percent_of_heat_by_frequency_cm-1": {"0 to 20": 13, "20 to 40": 42, "40 to 60": 29, "60 to 80": 5, "80 to 100": 4, "100 to 120": 3, "over 120": 4}, "percent_of_heat_by_branch": {"1": 29, "2": 28, "3": 25, "4": 2, "5": 1, "6": 2, "7 to 24": 13}, "modes_that_carry_the_most_heat": [{"branch": 3, "at": "q = (1/11, 0, 0)", "equivalent_wavevectors": 4, "frequency_cm-1": 20, "speed_km_per_s": 4.0, "lifetime_ps": 440, "percent_of_heat": 4.7}, {"branch": 3, "at": "q = (1/11, 0, 1/5)", "equivalent_wavevectors": 8, "frequency_cm-1": 33, "speed_km_per_s": 4.2, "lifetime_ps": 200, "percent_of_heat": 4.3}, {"branch": 3, "at": "q = (1/11, 1/11, 1/5)", "equivalent_wavevectors": 8, "frequency_cm-1": 42, "speed_km_per_s": 4.4, "lifetime_ps": 130, "percent_of_heat": 2.8}, {"branch": 3, "at": "q = (0, 0, 1/5)", "equivalent_wavevectors": 2, "frequency_cm-1": 22, "speed_km_per_s": 4.0, "lifetime_ps": 450, "percent_of_heat": 2.8}, {"branch": 2, "at": "q = (1/11, 0, 1/5)", "equivalent_wavevectors": 8, "frequency_cm-1": 20, "speed_km_per_s": 2.6, "lifetime_ps": 300, "percent_of_heat": 2.5}, {"branch": 2, "at": "q = (1/11, 0, 0)", "equivalent_wavevectors": 4, "frequency_cm-1": 14, "speed_km_per_s": 2.6, "lifetime_ps": 490, "percent_of_heat": 2.2}, {"branch": 1, "at": "q = (1/11, 0, 0)", "equivalent_wavevectors": 4, "frequency_cm-1": 13, "speed_km_per_s": 2.6, "lifetime_ps": 460, "percent_of_heat": 2.1}, {"branch": 3, "at": "q = (1/11, 1/11, 0)", "equivalent_wavevectors": 4, "frequency_cm-1": 32, "speed_km_per_s": 4.2, "lifetime_ps": 190, "percent_of_heat": 2.0}], "heat_capacity_weighted_anharmonic_linewidth_percent_of_frequency": 1.2, "cubic_forces_at_classical_thermal_displacements_percent_of_harmonic": 18, "four_phonon_percent_of_heat_carrying_phonons_scattering": 15, "tunnelling_percent_of_conductivity": 1}, "ground_state": {"method": "r²SCAN+rVV10", "program": "dft", "energy_above_hull_meV_per_atom": 6, "magnetic_order": "none"}, "notes_on_the_results": {"notes": ["The conductivity would be 20% higher without four-phonon scattering, and 1% lower in the relaxation-time approximation.", "Our own correction for the longest sound waves, which phono3py's mesh samples poorly, gives 12% of the conductivity.", "By the fitted force constants, the lowest optical mode at Γ is 56 cm⁻¹, moving the atoms mostly perpendicular to c, with 34% of its kinetic energy on As, 34% on In, 16% on Zn and 16% on Sn; and the lowest mode of the waves that double the cell, at q = (1/2, 1/2, 0), is 42 cm⁻¹, moving the atoms mostly perpendicular to c, with 65% of its kinetic energy on In and 35% on As.", "A separate calculation of its harmonic spectrum, by frozen waves, found no imaginary mode at its own wavevectors.", "The remaining notes are on the crystal's structure and ground state.", "In r²SCAN+rVV10, a gap as narrow as this crystal's is often half the real one, or less."]}, "run_times": {"this_property": ["Drawing of randomly displaced supercells: 1 s on 4 vCPUs (AMD EPYC).", "r²SCAN+rVV10 single point, 144 runs: from 14 s (32 atoms, 16 k-points) to 88 s (32 atoms, 36 k-points) on 16 vCPUs, summing to 62 min.", "phono3py and FourPhonon, phonon Boltzmann transport with three-phonon scattering and randomly sampled four-phonon processes, after a fit of force constants to given forces (8 atoms, 1,210 three-phonon q-points): 2.9 min on 16 vCPUs (AMD EPYC).", "Together these used 17 vCPU-hours."]}}